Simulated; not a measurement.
{"formula": "Na3GeSe3", "space_group": "P2_1/c", "property": "spin–orbit splittings at the band edges", "method": {"name": "r²SCAN with spin–orbit coupling", "program": "dft", "known_error": "In our tests on 11 semiconductors with no atom heavier than tellurium, r²SCAN's split-off energies were typically 5% under the measured ones (in Carrier and Wei, arXiv:cond-mat/0403409), while its gaps are usually too narrow, and its spin splittings have had only one test against measurement (Sakano et al., arXiv:1205.3005)."}, "notes": ["The bands, and so the gap, were made self-consistent with spin–orbit coupling, with no atom moved.", "The crystal has an inversion, which with time reversal keeps every level twofold, so no band's spins are split.", "Coordinates of k are in the reciprocal axes of the conventional cell.", "The remaining notes are on the crystal's structure and ground state.", "The gap in r²SCAN+rVV10 is typically 20 to 30% too narrow, by our tests."], "caution": "The crystal's structure or ground state is in some doubt; see the notes after the results.", "structure": {"cell": {"a": 8.354, "b": 11.822, "c": 8.163, "beta": 119.55}, "sites": [["Na", "4e", 0.0028, 0.1632, 0.0216], ["Na", "4e", 0.2313, 0.063, 0.517], ["Na", "4e", 0.4656, 0.7241, 0.2088], ["Ge", "4e", 0.3407, 0.0092, 0.9635], ["Se", "4e", 0.161, 0.6211, 0.2253], ["Se", "4e", 0.2516, 0.1975, 0.8661], ["Se", "4e", 0.3335, 0.5316, 0.7411]], "relaxed_in": "r²SCAN+rVV10", "starting_structure": "a calculated one from the Materials Project"}, "values": {"r²SCAN_gap_without_the_coupling_eV": 2.41, "r²SCAN_gap_with_the_coupling_eV": 2.38, "valence_top_at": "zone-boundary point k = (0.5, 0, 0)", "conduction_bottom_at": "near k = (0.08, 0, −0.25)", "valence_spin_splitting_meV": 0, "valence_spin_splitting_coefficient_α_eV_Å": 0, "conduction_spin_splitting_meV": 0, "conduction_spin_splitting_coefficient_α_eV_Å": 0}, "ground_state": {"method": "r²SCAN+rVV10", "program": "dft", "energy_above_hull_meV_per_atom": 0, "magnetic_order": "none"}, "notes_on_the_results": {"notes": ["Without the coupling, neither edge is a threefold level that lies clear of the other bands, so no split-off energy is given.", "The remaining notes are on the crystal's structure and ground state.", "Learned potentials relaxed some other structures of this formula and put them higher, and DFT didn't calculate them, so one may still be lower."]}, "run_times": {"this_property": ["r²SCAN single point (28 atoms, 20 k-points): 26 s on 4 vCPUs (AMD EPYC).", "r²SCAN single point (28 atoms, 60 k-points): 21 s on 16 vCPUs (AMD EPYC).", "r²SCAN single point with band energies, 4 runs (28 atoms, 20 k-points): from 15 s (bands at 10 k-points) to 36 s (bands at 69 k-points) on 16 vCPUs (AMD EPYC), summing to 86 s.", "r²SCAN+SOC single point with band energies (28 atoms, 20 k-points, with a search for the band edges over many further k-points): 54 s on 16 vCPUs (AMD EPYC).", "Together these used 45 vCPU-minutes."]}}